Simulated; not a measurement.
{"formula": "Tm2S3", "space_group": "P2_1/m", "property": "Bader charges", "method": {"name": "r²SCAN, with Bader's analysis of the density", "program": "our DFT code", "known_error": "In our tests on ten compounds of lanthanides with 4f in the core, our DFT code's charge on the lanthanide was 0.03 to 0.08 e higher than VASP's, and no other element's differed by more."}, "notes": ["Sites are numbered by element in the order of the structure's list, and are given only where an element's atoms differ by 0.05 e or more.", "A Bader charge is not an oxidation state: in a salt it's usually smaller, and in an alloy it also counts how the atoms share the space.", "Our own script averages the atoms' charges, and gives any maximum of the density on a bond between two like atoms of a non-metal or metalloid to those atoms.", "The remaining notes are on the crystal's structure and ground state.", "A real form can lie above another if it is made at high pressure or temperature. DFT can also misrank two forms, as r²SCAN puts rutile above anatase, and hcp Co above bcc.", "Tm is calculated as trivalent, with its 4f electrons held in the core, so their moment and levels are left out. Its PAW file is pslibrary's, regenerated with an added f projector that was set by agreement with VASP.", "Tm's empty 4f level may really lie below the conduction band, and narrow the gap.", "The gap in r²SCAN is typically 20 to 30% too narrow, by our tests."], "caution": "The crystal's structure or ground state is in some doubt; see the notes after the results.", "values": {"mean_charges_e": {"Tm": 1.99, "S": -1.33}, "charges_of_unlike_sites_e": {"S1": -1.32, "S2": -1.34, "S3": -1.3, "S4": -1.35, "S5": -1.3, "S6": -1.35}, "mean_basin_volumes_Å3": {"Tm": 14.4, "S": 27.2}}, "structure": {"cell": {"a": 10.863, "b": 3.871, "c": 11.111, "beta": 108.89}, "sites": [["Tm", "2e", 0.0436, 0.25, 0.1903], ["Tm", "2e", 0.161, 0.25, 0.5835], ["Tm", "2e", 0.4325, 0.25, 0.3318], ["Tm", "2e", 0.6827, 0.25, 0.0031], ["S", "2e", 0.1103, 0.25, 0.9626], ["S", "2e", 0.3976, 0.25, 0.5633], ["S", "2e", 0.477, 0.25, 0.1133], ["S", "2e", 0.7455, 0.25, 0.7766], ["S", "2e", 0.8084, 0.25, 0.2507], ["S", "2e", 0.919, 0.25, 0.5983]], "relaxed_in": "r²SCAN", "starting_structure": "a measured one from the Crystallography Open Database"}, "ground_state": {"method": "r²SCAN", "program": "our DFT code", "energy_above_hull_meV_per_atom": 20, "magnetic_order_without_4f_moments": "none"}, "notes_on_the_results": {"notes": ["The remaining notes are on the crystal's structure and ground state.", "The crystal lies 20 meV per atom above another structure of this formula, a measured one (COD 1537163) in space group Ia-3."]}, "run_times": {"this_property": ["Our DFT code, r²SCAN single point with Bader charges (20 atoms, 90 k-points): 12 s on 16 vCPUs (AMD EPYC)."]}}